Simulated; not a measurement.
{"formula": "Pd6AgGa", "space_group": "P4/mmm", "property": "orbital make-up of the electronic states", "method": {"name": "r²SCAN, with Löwdin's projections of the states", "program": "our DFT code", "known_error": "In our tests on 61 crystals, our DFT code and VASP agreed within 0.05 eV on a centre and 1 point on a share nine times in ten, but another choice of orbitals often changes a share by 10 to 60% of itself, and typically moves a centre by 0.1 eV, or by 0.3 for an early metal's d and 0.7 for a metal's p."}, "notes": ["Our DFT code projects the states on free atoms' orbitals, made orthogonal by Löwdin's method, and our own script averages over energy, so counts and shares are approximate.", "A shell's centre is the mean energy of the middle 80% of its filled states, over all its element's atoms, and its marks are the means around their 10% and 90% points. Its count includes its share of the bonds, so a formally empty shell has one too.", "Energies are from the Fermi level, and states are counted down to −12 eV, or −17 for Ga 4s and Ga 4p. A shell may have gaps between its marks, so its centre is a mean and needn't be a level. Weight in a distant band can pull a mark far out, and the centre too.", "Densities of states are of both spins, and are converged to about 5%, except beside narrow peaks and in dips. Those at the Fermi level are averaged over about 0.1 eV, so beside a steep edge they take in its tail.", "The rest of the states lies in shells that aren't named, such as most elements' outer s, or in no orbital, as between the atoms. Most metals' empty p shells aren't projected on, so their neighbours' counts and shares take in part of that weight."], "structure": {"cell": {"a": 4.006, "c": 7.506}, "sites": [["Pd", "1a", 0, 0, 0], ["Pd", "1b", 0, 0, 0.5], ["Pd", "4i", 0, 0.5, 0.261], ["Ag", "1c", 0.5, 0.5, 0], ["Ga", "1d", 0.5, 0.5, 0.5]], "relaxed_in": "r²SCAN", "starting_structure": "a calculated one from the Alexandria database"}, "values": {"filled_shells": {"Pd 4d": {"electrons_per_atom": 9.3, "centre_eV": -2.52, "lower_mark_eV": -4.7, "upper_mark_eV": -0.7}, "Ag 4d": {"electrons_per_atom": 9.8, "centre_eV": -4.42, "lower_mark_eV": -5.3, "upper_mark_eV": -2.1}, "Ga 4s": {"electrons_per_atom": 1.2, "centre_eV": -7.0, "lower_mark_eV": -8.4, "upper_mark_eV": -1.6}, "Ga 4p": {"electrons_per_atom": 2.0, "centre_eV": -3.92, "lower_mark_eV": -5.6, "upper_mark_eV": -1.3}}, "states_at_the_fermi_level_per_eV_per_atom": 0.91, "mean_states_per_eV_per_atom_in_ranges_from_the_fermi_level": {"−1.5 to 0 eV": 1.56, "−0.3 to 0 eV": 1.16, "0 to 0.3 eV": 0.62, "0 to 1.5 eV": 0.34}, "shares_at_the_fermi_level_percent": {"Pd 4d": 83, "Ga 4p": 3, "Ga 4s": 2, "Ag 4d": 1, "the rest": 11}, "states_at_the_fermi_level_per_eV_per_atom_of_its_element": {"Pd 4d": 1.01, "Ag 4d": 0.11, "Ga 4s": 0.12, "Ga 4p": 0.22}}, "ground_state": {"method": "r²SCAN", "program": "our DFT code", "energy_above_hull_meV_per_atom": 41, "magnetic_order": "none"}, "notes_on_the_results": {"notes": ["Within 1.5 eV of the Fermi level the density of states, per eV and atom and averaged over about 0.1 eV, is highest (2.53) at −1.25 eV. It stays above half of that from −1.93 to −0.68 eV, which reaches beyond those 1.5 eV. Within 1.5 eV of the Fermi level it is lowest (0.19) at +1.20 eV."]}, "run_times": {"this_property": ["Our DFT code, r²SCAN single point with density of states (8 atoms, 405 k-points, 2,304-point k-mesh for the density of states): 75 s on 4 vCPUs (Intel Xeon)."]}}